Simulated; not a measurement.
{"formula": "YMnO3", "space_group": "P6_3/mmc", "property": "dielectric response", "method": {"name": "r²SCAN+U (U = 1.7 eV on Mn) finite displacements for the vibrations and the Born charges, by forces and Berry phases, and HSE06 perturbation theory for the electronic permittivity, at 0 K, in its magnetic order and averaged over that order's domains", "program": "dft", "known_error": "In our tests of this method on magnetic insulators in which HSE06 gave a value, most of them with a U, the electronic permittivity was typically 5% from the measured one (12 crystals, whose mean errors reached 10%), and the static one typically 7% (15, many measured at room temperature, whose mean errors reached 21%)."}, "notes": ["Perturbation theory here doesn't take r²SCAN with spin, so the electronic permittivity is HSE06's, on the same structure.", "The indices and the reflectance, at normal incidence, hold well below the gap and above the vibrations, and the polarisability is by Clausius and Mossotti's relation. A single permittivity is a mean over directions, and the single index and the reflectance follow from the mean electronic permittivity. The principal indices are listed lowest first, and the birefringence is their spread.", "Tensors have x along a and y in the plane of a and b, and a Born tensor is that of the atom at its site's listed position, with a row for each direction of the field. An element's sites are numbered in the structure's order.", "The listed frequencies are harmonic, at Γ and transverse, with each degenerate set given once. Stability away from Γ wasn't calculated.", "The remaining notes are on the crystal's structure and ground state.", "A real form can lie above another if it is made at high pressure or temperature. DFT can also misrank two forms, as r²SCAN puts rutile above anatase, and hcp Co above bcc.", "In our tests on oxides, the gap in r²SCAN with a U missed measured ones by 0.5 eV on average, and was about as often too wide as too narrow.", "r²SCAN+U can choose the wrong magnetic order, or give one to a crystal that really has none."], "caution": "Some of these results are doubtful; see the notes after them.", "structure": {"cell": {"a": 3.582, "c": 11.252}, "sites": [["Y", "2a", 0, 0, 0], ["Mn", "2c", "1/3", "2/3", 0.25], ["O", "2b", 0, 0, 0.25], ["O", "4f", "1/3", "2/3", 0.0846]], "relaxed_in": "r²SCAN+U (U = 1.7 eV on Mn)", "starting_structure": "a calculated one from the Materials Project"}, "values": {"static_permittivity": 30.2, "electronic_permittivity": 4.56, "ionic_permittivity": 25.7, "refractive_index": 2.13, "principal_refractive_indices": [2.129, 2.129, 2.146], "birefringence": 0.016, "reflectance_below_the_gap": 0.131, "electronic_polarisability_Å3_per_formula_unit": 8.1, "static_permittivity_tensor": [[25.5, 0, 0], [0, 25.5, 0], [0, 0, 39.7]], "electronic_permittivity_tensor": [[4.53, 0, 0], [0, 4.53, 0], [0, 0, 4.6]], "born_charges_e": [{"site": "Y", "mean": 3.97, "tensor": [[3.92, 0, 0], [0, 3.92, 0], [0, 0, 4.07]]}, {"site": "Mn", "mean": 3.61, "tensor": [[3.41, 0, 0], [0, 3.41, 0], [0, 0, 4.03]]}, {"site": "O1", "mean": -2.67, "tensor": [[-3.29, 0, 0], [0, -3.29, 0], [0, 0, -1.42]]}, {"site": "O2", "mean": -2.46, "tensor": [[-2.02, 0, 0], [0, -2.02, 0], [0, 0, -3.34]]}], "infrared_active_frequencies_cm-1": [102, 156, 226, 386, 414, 547], "permittivity_that_each_adds": [10.3, 2.21, 10.0, 1.74, 0.0, 1.39], "other_optical_frequencies_cm-1": [106, 138, 163, 190, 216, 361, 397, 432, 448, 687, 699, 774], "highest_polar_longitudinal_frequency_cm-1": 780}, "measured": ["Measured on YMnO3 (Pnma): highest zone-centre phonon 617.3 cm⁻¹ (powder, polarized micro-Raman at room temperature).", "Measured on YMnO3 (hexagonal, P63cm): refractive index 4 (far infrared, 15 to 50 cm-1, far-infrared transmission).", "Measured on YMnO3 (hexagonal, P63cm): static permittivity 20 (single crystal)."], "ground_state": {"method": "r²SCAN+U", "program": "dft", "energy_above_hull_meV_per_atom": 22, "magnetic_order": "antiferromagnetic"}, "notes_on_the_results": {"notes": ["Of the 25.7 that the ions add to the mean permittivity, 10.3 comes from the vibration at 102 cm⁻¹ (kinetic energy 51% O and 42% Y), 10.0 from that at 226 cm⁻¹ (86% O and 13% Y) and 2.21 from that at 156 cm⁻¹ (68% Mn and 30% Y). The polar vibrations' mean frequency, weighted by what each adds and taken over inverse squares, is 141 cm⁻¹.", "The lowest optical vibration's kinetic energy is 51% O and 42% Y, and the highest one's 76% O and 24% Mn.", "Where the gap without exact exchange is narrow or closed, as it is here, HSE06's electronic permittivity can be far off.", "Whether it has a gap depends on its magnetic state, since it is a metal in at least one other that was tried.", "The structure's symmetry forbids piezoelectricity.", "For comparison, the crystal was relaxed again and calculated wholly in PBEsol, with a U of 3.9 eV on Mn. Its volume there is 0.9% smaller. Its gap on the k-mesh is then 1.01 eV. That gives a mean electronic permittivity of 5.91 and a static one of 36.3, with the lowest vibration at 80 cm⁻¹. That relaxation, and any run in PBEsol with phonons or Berry phases, count in this record's times, but not in its values.", "The remaining notes are on the crystal's structure and ground state.", "The crystal lies 22 meV per atom above another structure of this formula, a measured one (COD 2011820) in space group P6_3cm.", "In its magnetic order, a distortion strains the crystal by up to 0.3%, which is averaged out in the structure that is given."]}, "run_times": {"this_property": ["r²SCAN+U finite-difference Γ-point phonons with their ground state (20 atoms, 135 k-points, spin-polarised): 8.9 min on 16 vCPUs (Intel Xeon).", "r²SCAN+U single point with Berry-phase polarisation, 13 runs (20 atoms, 264 k-points, spin-polarised): 19 s to 1.7 min each on 16 vCPUs, summing to 11 min.", "HSE06 single point (20 atoms, 30 k-points, spin-polarised): 2.5 min on 16 vCPUs (Intel Xeon).", "HSE06 DFPT permittivity and Born charges with their ground state (20 atoms, 30 k-points, further k-points of its own for the field's response, spin-polarised): 12 min on 32 vCPUs (AMD EPYC).", "PBEsol+U single point, 5 runs (20 atoms, spin-polarised): from 9 s (24 k-points, light settings) to 36 s (162 k-points) on 4 vCPUs (AMD EPYC), summing to 92 s.", "PBEsol+U search for the lowest filling of the orbitals, 2 runs (20 atoms, 18 k-points, spin-polarised, light settings): 10 s each on 4 vCPUs (AMD EPYC).", "PBEsol+U relaxation (20 atoms, 72 k-points, spin-polarised, 6 steps): 29 s on 16 vCPUs (AMD EPYC).", "PBEsol+U single point with band energies, 2 runs (20 atoms, 162 k-points, spin-polarised): 15 s (bands at 8 k-points) and 21 s (bands at 78 k-points) on 16 vCPUs (AMD EPYC).", "PBEsol+U DFPT Γ-point phonons, permittivity and Born charges with their ground state (20 atoms, 135 k-points, further k-points of its own for the field's response, spin-polarised): 4.2 min on 16 vCPUs (Intel Xeon).", "PBEsol+U DFPT Γ-point phonons with their ground state (20 atoms, 360 k-points, spin-polarised): 8.0 min on 16 vCPUs (Intel Xeon).", "Together these used 16 vCPU-hours."]}}